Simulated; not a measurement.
{"formula": "BiInS3", "space_group": "Ama2", "property": "orbital make-up of the electronic states", "method": {"name": "r²SCAN+rVV10, with Löwdin's projections of the states", "program": "our DFT code", "known_error": "In our tests on 61 crystals, our DFT code and VASP agreed within 0.05 eV on a centre and 1 point on a share nine times in ten, but another choice of orbitals often changes a share by 10 to 60% of itself, and typically moves a centre by 0.1 eV, or by 0.3 for an early metal's d and 0.7 for a metal's p."}, "notes": ["Our DFT code projects the states on free atoms' orbitals, made orthogonal by Löwdin's method, and our own script averages over energy, so counts and shares are approximate.", "A shell's centre is the mean energy of the middle 80% of its filled states, over all its element's atoms, and its marks are the means around their 10% and 90% points. Its count includes its share of the bonds, so a formally empty shell has one too.", "Energies are from the valence-band top, and states are counted down to −17 eV. A shell may have gaps between its marks, so its centre is a mean and needn't be a level. Weight in a distant band can pull a mark far out, and the centre too.", "The shares of the highest filled and the lowest empty state are means over any states that are degenerate with them. Those within 0.3 eV can differ, since a flatter band nearby can outweigh that state.", "The rest of the states lies in shells that aren't named, such as most elements' outer s, or in no orbital, as between the atoms.", "These states are calculated without spin–orbit coupling, which would split Bi 6p and In 5p."], "caution": "The crystal's structure or ground state is in some doubt; see the notes after the results.", "values": {"filled_shells": {"Bi 6s": {"electrons_per_atom": 1.9, "centre_eV": -9.81, "lower_mark_eV": -13.7, "upper_mark_eV": -2.2}, "Bi 6p": {"electrons_per_atom": 2.2, "centre_eV": null, "lower_mark_eV": null, "upper_mark_eV": -1.9}, "In 5s": {"electrons_per_atom": 1.0, "centre_eV": -6.03, "lower_mark_eV": -12.8, "upper_mark_eV": -3.6}, "In 5p": {"electrons_per_atom": 1.5, "centre_eV": null, "lower_mark_eV": null, "upper_mark_eV": -1.7}, "S 3p": {"electrons_per_atom": 4.6, "centre_eV": -2.34, "lower_mark_eV": -5.0, "upper_mark_eV": -0.7}}, "shares_within_0.3_eV_of_the_valence_band_top_percent": {"S 3p": 80, "Bi 6s": 13, "Bi 6p": 2, "In 5p": 1, "the rest": 3}, "shares_within_0.3_eV_of_the_conduction_band_bottom_percent": {"In 5s": 38, "S 3p": 35, "Bi 6p": 8, "In 5p": 5, "the rest": 13}, "shares_of_the_highest_filled_state_percent": {"S 3p": 81, "Bi 6s": 15, "In 5p": 1, "Bi 6p": 1, "the rest": 2}, "shares_of_the_lowest_empty_state_percent": {"In 5s": 42, "S 3p": 34, "Bi 6p": 6, "In 5p": 4, "the rest": 13}}, "structure": {"cell": {"a": 3.812, "b": 19.267, "c": 6.848}, "sites": [["Bi", "4b", 0.25, 0.1553, 0], ["In", "4b", 0.25, 0.3554, 0.0147], ["S", "4b", 0.25, 0.0829, 0.3372], ["S", "4b", 0.25, 0.2345, 0.6322], ["S", "4b", 0.25, 0.4224, 0.3378]], "relaxed_in": "r²SCAN+rVV10", "starting_structure": "a calculated one from the Alexandria database"}, "ground_state": {"method": "r²SCAN+rVV10", "program": "our DFT code", "energy_above_hull_meV_per_atom": 69, "magnetic_order": "none"}, "notes_on_the_results": {"notes": ["Part of Bi 6p lies far down, among the s bands, which pull its lower mark down to −12.1 eV, and can pull its centre too, which comes out at −4.34 eV, so neither is given as a value.", "Part of In 5p lies far down, among the s bands, which pull its lower mark down to −13.2 eV, and can pull its centre too, which comes out at −6.16 eV, so neither is given as a value.", "The remaining notes are on the crystal's structure and ground state.", "The crystal lies 69 meV per atom above another structure of this formula, one built by analogy with a form of InSbS₃, in space group Pnma.", "Spin–orbit coupling narrows the gap in r²SCAN+rVV10 little, if at all. In our tests on such compounds of Pb, Bi or Po, that gap was typically 20 to 30% narrower than HSE06's, which may itself be too wide."]}, "run_times": {"this_property": ["Our DFT code, r²SCAN+rVV10 single point with density of states (10 atoms, 112 k-points, 1,215-point k-mesh for the density of states): 49 s on 16 vCPUs (AMD EPYC)."]}}